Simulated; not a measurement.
{"formula": "HfGeO4", "space_group": "I4_1/amd", "property": "band gap", "method": {"name": "HSE06, without phonons or spin–orbit coupling, but for the values that name the coupling", "program": "dft"}, "notes": ["The change that spin–orbit coupling makes to the gap is from HSE06 made self-consistent with it."], "caution": "The crystal's structure or ground state is in some doubt; see the notes after the results.", "structure": {"origin_choice": 2, "cell": {"a": 6.671, "c": 6.258}, "sites": [["Hf", "4a", 0, 0.75, 0.125], ["Ge", "4b", 0, 0.25, 0.375], ["O", "16h", 0, 0.0624, 0.1814]], "relaxed_in": "r²SCAN", "starting_structure": "a calculated one from the Open Quantum Materials Database"}, "values": {"band_gap_eV": 6.26, "gap_type": "direct", "valence_top_at": "Γ", "conduction_bottom_at": "Γ", "least_direct_gap_eV": 6.26, "band_gap_with_spin_orbit_eV": 6.26, "least_direct_gap_with_spin_orbit_eV": 6.26}, "ground_state": {"method": "r²SCAN", "program": "dft", "energy_above_hull_meV_per_atom": 20, "band_gap_eV": 5.06, "band_gap_with_spin_orbit_eV": 5.06, "magnetic_order": "none"}, "notes_on_the_results": {"notes": ["The remaining notes are on the crystal's structure and ground state.", "The crystal lies 20 meV per atom above another structure of this formula, a measured one (COD 1001684) in space group I4_1/a."], "on_the_method": {"known_error": "In our tests on 19 crystals other than halides to which it gave over 6 eV, HSE06 missed the measured gap, mostly an edge of absorption, by 0.65 eV on average, and was usually too narrow."}}, "run_times": {"this_property": ["HSE06 single point (12 atoms, 32 k-points): 9 s on 16 vCPUs (AMD EPYC).", "HSE06 single point with band energies (12 atoms, 3×3×3 k-mesh, bands at 1 k-point): 10 s on 16 vCPUs (AMD EPYC).", "HSE06+SOC single point with band energies (12 atoms, 3×3×3 k-mesh, bands at 1 k-point): 56 s on 16 vCPUs (AMD EPYC).", "Together these used 20 vCPU-minutes."]}}